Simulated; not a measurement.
{"formula": "LiTi2O4", "space_group": "C2/m", "property": "band gap and magnetic moments under pressure", "method": {"name": "r²SCAN+U (U = 1.4 eV on Ti), from cells of slightly less and more volume with the shape and atoms relaxed, at 0 K", "program": "dft", "known_error": "In our tests of r²SCAN on nine mostly stiff crystals without moments, the gap's dE/d ln V was on average 1.0 eV from the measured one and its dE/dP 7 meV per GPa, though a soft crystal's error per GPa can be many times that, and those tests say nothing of a magnet's slopes."}, "notes": ["The remaining notes are on the crystal's structure and ground state.", "r²SCAN+U can choose the wrong magnetic order, or give one to a crystal that really has none.", "A U can give moments to a compound with one d electron that really has none, as it does the metal SrVO₃, and VO₂, whose ions really pair."], "caution": "Some of these results are doubtful; see the notes after them.", "values": {"gap_slope_with_pressure_meV_per_GPa": null, "gap_slope_with_log_volume_eV": null, "least_direct_gap_slope_with_log_volume_eV": null, "log_moment_slope_with_log_volume": 1.72, "hydrostatic_bulk_modulus_GPa": 151}, "structure": {"cell": {"a": 12.029, "b": 4.004, "c": 6.531, "beta": 106.14}, "sites": [["Li", "4i", 0.0609, 0, 0.3549], ["Ti", "4i", 0.2877, 0, 0.7138], ["Ti", "4i", 0.3912, 0, 0.2906], ["O", "4i", 0.1118, 0, 0.6736], ["O", "4i", 0.234, 0, 0.3528], ["O", "4i", 0.352, 0, 1.004], ["O", "4i", 0.4423, 0, 0.6419]], "relaxed_in": "r²SCAN+U (U = 1.4 eV on Ti)", "starting_structure": "a calculated one from the Materials Project"}, "ground_state": {"method": "r²SCAN+U", "program": "dft", "energy_above_hull_meV_per_atom": 39, "band_gap_eV": 0.83, "magnetic_order": "antiferromagnetic"}, "notes_on_the_results": {"notes": ["With 2% less and more volume (steps of 0.02 in ln V), and the shape and atoms relaxed, in the same magnetic order, the pressure changes by +3.16 and −2.87 GPa, which is a bulk modulus of 151 GPa. Each 1% of volume changes a by 0.37%, b by 0.27% and c by 0.38%, and the angles too.", "The r²SCAN+U gap changes by −40 meV when squeezed and by +52 meV when stretched. Those make no single slope. The squeezed side alone gives a dE/d ln V of 2.00 eV and the stretched side 2.61, and neither counts as a result.", "The least direct gap changes by −41 meV when squeezed and by +30 meV when stretched. Those make no single slope. The squeezed side alone gives a dE/d ln V of 2.03 eV and the stretched side 1.51, and neither counts as a result.", "The integral of the spin density's size, which is 0.13 μB per atom, changes by −3.55% when squeezed and by +3.33% when stretched, so d ln m/d ln V is 1.72.", "The remaining notes are on the crystal's structure and ground state.", "Another structure of this formula, one from the Materials Project in space group Imma, lies 39 meV per atom below the crystal."]}, "run_times": {"this_property": ["r²SCAN+U relaxation in a fixed cell, 11 runs (28 atoms, 150 k-points, spin-polarised): from 36 s (1 step) to 89 s (7 steps) on 16 vCPUs (AMD EPYC), summing to 13 min.", "r²SCAN+U single point with band energies, 3 runs (28 atoms, 150 k-points, spin-polarised): from 35 s (bands at 39 k-points) to 45 s (bands at 40 k-points) on 16 vCPUs (AMD EPYC), summing to 2.0 min.", "Together these used 4.0 vCPU-hours."]}}